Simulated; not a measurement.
{"formula": "HfTi3O8", "space_group": "P-1", "property": "a calculation that gave no result", "of": {"calculation": "the vibrations' shifts with pressure"}, "method": {"name": "the vibrations' shifts with pressure, for the crystal as relaxed in r²SCAN", "program": "dft"}, "notes": ["The remaining notes are on the crystal's structure and ground state.", "The gap in r²SCAN is typically 20 to 30% too narrow, by our tests."], "structure": {"cell": {"a": 4.891, "b": 5.16, "c": 9.853, "alpha": 91.16, "beta": 90.99, "gamma": 99.23}, "sites": [["Hf", "2i", 0.2148, 0.2923, 0.228], ["Ti", "2i", 0.2172, 0.2761, 0.7245], ["Ti", "2i", 0.2349, 0.7904, 0.5234], ["Ti", "2i", 0.2372, 0.7901, 0.0265], ["O", "2i", 0.0377, 0.0412, 0.3764], ["O", "2i", 0.0461, 0.0427, 0.8702], ["O", "2i", 0.0598, 0.5562, 0.3781], ["O", "2i", 0.0687, 0.5327, 0.881], ["O", "2i", 0.4231, 0.6312, 0.6524], ["O", "2i", 0.4411, 0.1368, 0.5934], ["O", "2i", 0.4409, 0.6567, 0.1605], ["O", "2i", 0.4441, 0.1448, 0.0863]], "relaxed_in": "r²SCAN", "starting_structure": "an ordered model of a disordered alloy, made by putting other elements into a structure from the Materials Project or the Crystallography Open Database and relaxing it with the learned potential PET-OMat"}, "ground_state": {"method": "r²SCAN", "program": "dft", "energy_above_hull_meV_per_atom": 50, "magnetic_order": "none"}, "notes_on_the_results": {"notes": ["No shifts with pressure are given, since the stress doesn't follow the strain smoothly, as happens near a transition."]}, "run_times": {"this_calculation": ["r²SCAN relaxation in a fixed cell, 11 runs (24 atoms, 160 k-points): from 34 s (4 steps) to 58 s (6 steps) on 16 vCPUs (AMD EPYC), summing to 8.8 min."]}}